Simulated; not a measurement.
{"step": "cyclo[C(CHCH3)CHCHCHCH]* + O* → cyclo[C(CHCH2)CHCHCHCH]* + OH*", "face": "Ru(10-11)", "about": "Part of a network of reactions for the thermal atomic layer deposition of Ru on itself. The slab was cut from the crystal at rev-vdW-DF2's lattice (a = 2.711, c = 4.276 Å), and is 6.5 Å thick, with its lowest 50% of atoms held. In rev-vdW-DF2 its surface energy is 10% above that of the lowest face that was tried, (0001). In rev-vdW-DF2's tests of this slab with Cl, CO and an adatom, a finer k-mesh than the energies' moved an energy of adsorption by up to 0.02 eV (1.0%), a wider cell (where the site was the same) by 0.008 eV (0.4%), and more held layers by 0.09 eV (4.8%), where the percentages are of those energies' mean size.", "method": "Plane-wave PAW DFT in our DFT code. rev-vdW-DF2 made the structures and vibrations, from starts that learned potentials proposed, and r²SCAN+rVV10, optB88-vdW and RPBE are single points on those structures. optB88-vdW is close kin to rev-vdW-DF2, so their agreement shows little, and RPBE has no dispersion, so it binds large fragments too weakly. A star marks what is adsorbed. Each fragment is alone in its cell on a clean face, where a film that grows is crowded and rough. Energies are electronic, with no zero-point energy unless they say so. The slab is Ru56, with its lowest 28 atoms held, in a cell of 0.93 nm² by 25 Å, with a dipole correction. Its k-mesh is 2×2 shifted for structures and 3×3 for energies, which are extrapolated from a Gaussian smearing of 0.2 eV. Each energy had a search for lower electronic states. rev-vdW-DF2's also tested for a magnet, and the other methods have spin only where it found one. Wavenumbers are with the slab held still, so by the reduced mass the stretch of a bond to one of its atoms is too low, by up to about half where that atom is much the lighter. Reactants and products are each at their lowest found, and apart, from runs that aren't among those timed here. Atoms count as bonded within 1.22 times the sum of their covalent radii plus 0.1 Å, and hollows of different stacking aren't told apart.", "search": "The learned potential PET-MAD began 18 scans and 40 guesses with the bonds half made, and refined the lowest, which it also tried at 24 other places. Another learned potential climbed from 32 copies of the lowest tops. DFT tried 3 of the lowest paths, and a lower one may exist. Moves between sites and conformers are taken to be faster than the step. One calculator jumped between all these structures, which is the likely cause of any warning on its trajectory's energy.", "known_errors": ["Against 15 barriers of small molecules on Ru, Rh, Ir and NiAl, derived from measurements (three are those of functionals that match molecular beams, one of them RPBE), the mean absolute error was 0.41 eV (46% of the mean size) in rev-vdW-DF2, 0.50 (55%) in r²SCAN+rVV10, 0.35 (39%) in optB88-vdW and 0.16 (18%) in RPBE. On average rev-vdW-DF2 put the 7 from the gas 0.56 eV (77%) too low, the 5 splittings on the surface 0.29 eV (31%) too low and the 3 recombinations 0.28 eV (22%) too high. In rev-vdW-DF2, 29 differences between them of over 0.2 eV (0.87 on average) were 58% off, and 86% had the right sign. So rev-vdW-DF2 missed our pass mark (0.2 eV and 25%, with differences under 50% off and 85% right in sign). RPBE met it. Trends between faces are barely tested. No measured case had a halogen, a precursor or a large ligand, or was on Mo or a silicide.", "A random 162 steps were searched again on PET-MAD alone, about three times as hard and from another seed. In rev-vdW-DF2 its top was over 0.1 eV lower (about 14% of a typical barrier) in 24, and that much higher in 11. Only 10 of the lower ones were converged saddles that lead to the products, and those were at most 0.5 eV lower.", "As a test of the program alone, VASP made r²SCAN+rVV10 single points on the same structures for 1099 steps of smaller fragments without spin. Its barriers differed from our DFT code's by a mean 0.004 eV (0.6% of their mean size), and by at most 0.03."], "outcome": "The top is a saddle that was converged on DFT's forces, with a negative curvature along its mode. DFT relaxations from its two sides gave the structures before and after it. Those could stop at 0.05 eV/Å, so either may be a shelf and no true minimum.", "top_above_the_reactants_eV": {"rev-vdW-DF2": 1.2, "r²SCAN+rVV10": 1.25, "optB88-vdW": 1.28, "RPBE": 1.37, "range": "0.17 eV, 13% of their mean size (0.08 eV without RPBE)"}, "reaction_energy_eV": {"rev-vdW-DF2": 0.16, "r²SCAN+rVV10": 0.11, "optB88-vdW": 0.16, "RPBE": 0.35, "range": "0.24 eV, 123% of their mean size (0.05 eV without RPBE)", "signs": "agree"}, "rates": {"about": "By transition-state theory, at kT/h over the highest in free energy of the top and the two sides, with no tunnelling, diffusion or count of equivalent paths. Where two fragments meet, a constant is per site, and is to be multiplied by both coverages. The adsorbate's atoms vibrate harmonically on a rigid slab, with imaginary modes and those under 50 cm⁻¹ raised to that, which understates the entropy of what is loosely bound.", "°C": [200, 300, 400], "forward": {"rev-vdW-DF2_zero_point_change_to_the_top_eV": -0.14, "rev-vdW-DF2_prefactor_over_the_top_at_300_°C_per_s": "2.9e+12", "log10_rate_constant_per_s": {"rev-vdW-DF2": [1.1, 3.1, 4.6], "r²SCAN+rVV10": [0.6, 2.7, 4.2], "optB88-vdW": [0.3, 2.5, 4.0], "RPBE": [-0.6, 1.7, 3.3], "range": [1.7, 1.4, 1.3], "range_without_RPBE": [0.8, 0.6, 0.6]}}, "backward": {"rev-vdW-DF2_zero_point_change_to_the_top_eV": -0.11, "rev-vdW-DF2_prefactor_over_the_top_at_300_°C_per_s": "3.1e+12", "log10_rate_constant_per_s": {"rev-vdW-DF2": [2.5, 4.3, 5.5], "r²SCAN+rVV10": [1.5, 3.4, 4.8], "optB88-vdW": [1.8, 3.7, 5.0], "RPBE": [2.8, 4.5, 5.7], "range": [1.3, 1.1, 0.9], "range_without_RPBE": [1.0, 0.9, 0.7]}}}, "in_rev-vdW-DF2": {"apart": {"cyclo[C(CHCH3)CHCHCHCH]*": "C to 1 Ru (×4); C to 2 Ru (×2)", "O*": "O to 3 Ru", "cyclo[C(CHCH2)CHCHCHCH]*": "C to 2 Ru; C to 1 Ru (×5)", "OH*": "O to 3 Ru"}, "along_the_path": {"before": {"eV_against_the_top_on_the_structures_mesh": -0.81, "parting_C1–H3_Å": 1.16, "forming_H3–O16_Å": 2.48, "bonded": "C to 1 Ru (×5); H to 1 Ru; C to 2 Ru (×2); O to 3 Ru"}, "top": {"eV_against_the_top_on_the_structures_mesh": 0.0, "parting_C1–H3_Å": 1.42, "forming_H3–O16_Å": 1.34, "bonded": "C to 1 Ru (×5); C to 2 Ru (×2); O to 2 Ru"}, "after": {"eV_against_the_top_on_the_structures_mesh": -0.68, "parting_C1–H3_Å": 3.23, "forming_H3–O16_Å": 0.97, "bonded": "C to 1 Ru (×5); C to 2 Ru (×2); O to 3 Ru"}}, "at_the_top": {"bonds_to_the_slab_Å": {"C1–Ru(s)": [2.26], "C5–Ru(s)": [2.17, 2.39], "C7–Ru(s)": [2.46, 2.52], "C8–Ru(s)": [2.15], "C10–Ru(s)": [2.24], "C12–Ru(s)": [2.23], "C14–Ru(s)": [2.17], "O16–Ru(s)": [2.02, 2.03]}, "own_bonds_Å": {"C1–C5": 1.48, "C5–C7": 1.47, "C7–C8": 1.47, "C8–C10": 1.48, "C10–C12": 1.43, "C7–C14": 1.46, "C12–C14": 1.48}, "bader_charge_e": -1.29, "bader_charges_e": {"C1": -0.21, "C5": -0.17, "C7": -0.09, "C8": -0.13, "C10": -0.13, "C12": -0.13, "C14": -0.13, "O16": -0.92}, "work_function_eV": {"clean": 5.2, "with_it": 4.18}, "d_band_centre_of_the_bonded_atoms_when_clean_eV": -1.38, "largest_move_of_a_slab_atom_Å": 0.11, "wavenumbers_cm-1": "1460i 97 132 148 235 263 296 300 316 382 419 463 468 544 574 591 608 630 743 744 748 782 823 856 865 942 953 975 998 1027 1065 1106 1158 1193 1235 1258 1297 1325 1338 1373 1399 2545 2959 3040 3047 3056 3068 3082", "structure_Å": "C1 0.00 0.00 2.34; H2 -0.93 -0.32 2.83; H3 -0.59 1.11 1.68; H4 0.61 0.65 2.97; C5 0.75 -1.13 1.74; H6 0.29 -2.14 1.99; C7 2.22 -1.17 1.75; C8 3.02 -2.39 1.87; H9 2.61 -3.27 2.36; C10 4.42 -1.96 2.09; H11 5.16 -2.60 2.58; C12 4.47 -0.53 2.11; H13 5.25 0.05 2.60; C14 3.10 -0.01 1.89; H15 2.77 0.92 2.36; O16 -1.23 2.26 1.42; Ru(s) 0.11 0.10 0.08; Ru(s) 0.07 -2.62 0.01; Ru(s) 2.77 0.15 -0.25; Ru(s) 2.76 -2.59 -0.26; Ru(s) 5.06 -1.23 0.07; Ru(s) -2.09 1.51 -0.26; Ru(s) 0.12 2.83 0.03"}}, "run_times": ["a search for a fragment's poses with the learned potential PET-MAD (71 atoms): 441 s on 16 vCPUs (Intel Xeon).", "a search for a step's saddles with the learned potential PET-MAD (72 atoms): 917 s on 16 vCPUs (AMD EPYC).", "rev-vdW-DF2 search for a saddle and its ends in our DFT code, with the learned potential PET-MAD choosing the steps (72 atoms): 580 s on 16 vCPUs (AMD EPYC).", "rev-vdW-DF2 relaxation of a slab in our DFT code (56 atoms): 27 s on 16 vCPUs (AMD EPYC).", "rev-vdW-DF2 single point on a slab in our DFT code, with a search for lower electronic states, 3 runs (56 to 72 atoms): 19 to 386 s each on 16 vCPUs (AMD EPYC, Intel Xeon).", "r²SCAN+rVV10 single point on a slab in our DFT code, with a search for lower electronic states, 2 runs (56 to 72 atoms): 107 to 175 s each on 16 vCPUs (AMD EPYC).", "optB88-vdW single point on a slab in our DFT code, with a search for lower electronic states, 2 runs (56 to 72 atoms): 48 to 68 s each on 16 vCPUs (AMD EPYC, Intel Xeon).", "RPBE single point on a slab in our DFT code, with a search for lower electronic states, 2 runs (56 to 72 atoms): 29 to 52 s each on 16 vCPUs (AMD EPYC).", "searches for saddles and their ends with a learned potential, and not DFT (72 atoms): 20 s on one shared H100.", "rev-vdW-DF2 force constants of an adsorbate by finite differences in our DFT code, 3 runs (72 atoms): 523 to 533 s each on 16 vCPUs (AMD EPYC, Intel Xeon)."]}